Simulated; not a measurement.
{"formula": "TlSr2OsO6", "space_group": "P1", "property": "Mössbauer parameters", "of": {"nucleus": "189Os"}, "method": {"name": "r²SCAN", "program": "dft", "known_error": "These runs use the DFT code's usual PAW data, as the ground state did."}, "notes": ["The parameters are for atoms at rest. Velocities are for the γ ray of 36.2 keV. The coupling is eQVzz, for the ground level's tabulated quadrupole moment Q of +860 mb (Stone, IAEA, INDC(NDS)-0833, 2021). A site's number counts its element's sites in the structure's order.", "The hyperfine field rests on the calculated magnetic order, leaves out its orbital and dipolar parts, which can be as large, and isn't given as a value. It has hardly been tested at this nucleus, and may be several times off.", "The isomer shift is against a source of ¹⁸⁹Ir, from the density at the nucleus by a straight line that is fitted to the measured shifts of 5 sites. So few sites, none of them in an alloy, make the known error itself unsure, and three of them are complex ions, which we calculated in salts of our own choice. We haven't compared this nucleus's calculated couplings with measured ones.", "Spin–orbit coupling is left out, which can move the gradients at and beside Tl and Os. In our tests it moved some heavy elements' by next to nothing, and Bi's in Bi₂Se₃ by over half.", "The gradients are those of the magnetic state, whose order, uneven filling of the orbitals or slight distortion can give a site a gradient or an asymmetry that the structure's symmetry forbids.", "The gradient at Os depends on how its open d shell is filled, which spin–orbit coupling, left out here, can change. In our tests on four salts of Fe with nearly degenerate d orbitals, the splittings were mostly 1.6 to 3 times too large.", "The remaining notes are on the crystal's structure and ground state.", "The ground state's two gaps alone don't show whether spin–orbit coupling has inverted the bands.", "The magnetic orders were compared without spin–orbit coupling, which is strong on Os, and can change which is lowest.", "r²SCAN can choose the wrong magnetic order, or give one to a crystal that really has none."], "caution": "The crystal's structure or ground state is in some doubt; see the notes after the results.", "structure": {"cell": {"a": 5.819, "b": 6.024, "c": 10.361, "alpha": 74.14, "beta": 89.49, "gamma": 62.23}, "sites": [["Tl", "1a", 0, 0, 0], ["Tl", "1a", 0.4726, 0.0559, 0.4208], ["Sr", "1a", 0.1177, 0.7036, 0.3837], ["Sr", "1a", 0.3385, 0.3051, 0.0439], ["Sr", "1a", 0.5529, 0.862, 0.7819], ["Sr", "1a", 0.8513, 0.2776, 0.6301], ["Os", "1a", 0.2003, 0.5723, 0.7077], ["Os", "1a", 0.6375, 0.6567, 0.1995], ["O", "1a", 0.0082, 0.8068, 0.816], ["O", "1a", 0.1363, 0.3035, 0.8119], ["O", "1a", 0.2304, 0.8599, 0.5873], ["O", "1a", 0.3311, 0.924, 0.2441], ["O", "1a", 0.3934, 0.3374, 0.5981], ["O", "1a", 0.4388, 0.4885, 0.2147], ["O", "1a", 0.4759, 0.8599, 0.0159], ["O", "1a", 0.5211, 0.4451, 0.816], ["O", "1a", 0.7595, 0.897, 0.1961], ["O", "1a", 0.8052, 0.4769, 0.3745], ["O", "1a", 0.8695, 0.7015, 0.5958], ["O", "1a", 0.901, 0.4538, 0.1248]], "relaxed_in": "r²SCAN", "starting_structure": "a calculated one from the Alexandria database"}, "values": {"sites": {"Os1": {"isomer_shift_mm_per_s": -1.08, "quadrupole_coupling_mm_per_s": -11.34, "Vzz_1e21_V_per_m2": -15.9, "asymmetry": 0.43, "Vzz_axis": "at 79° to its shortest bond (to O)", "contact_hyperfine_field_T": null}, "Os2": {"isomer_shift_mm_per_s": -2.32, "quadrupole_coupling_mm_per_s": 5.84, "Vzz_1e21_V_per_m2": 8.21, "asymmetry": 0.52, "Vzz_axis": "at 69° to its shortest bond (to O)", "contact_hyperfine_field_T": null}}, "mean_isomer_shift_mm_per_s": -1.7}, "ground_state": {"method": "r²SCAN", "program": "dft", "energy_above_hull_meV_per_atom": 66, "magnetic_order": "ferromagnetic", "kind_of_order_is_decided_in_this_method": false}, "notes_on_the_results": {"notes": ["At Os1 the calculation gives a contact hyperfine field of −63.8 T, counted as positive along the crystal's net spin moment.", "At Os2 the calculation gives a contact hyperfine field of −4.7 T, counted as positive along the crystal's net spin moment.", "By Löwdin's projections in the DFT code, Os1's d orbitals hold 5.60 electrons, and dxy + dx²−y² − (dxz + dyz)/2 − dz² is −0.37, with z along the axis of Vzz; Os2's d orbitals hold 5.42 electrons, and dxy + dx²−y² − (dxz + dyz)/2 − dz² is +0.05, with z along the axis of Vzz. These counts move charge from anions to cations, so they compare only between sites with like neighbours, and to about 0.03 electron. A positive imbalance makes Vzz more positive, but uneven p orbitals, which aren't counted, often outweigh it.", "The remaining notes are on the crystal's structure and ground state.", "The crystal's relaxation began in space group R3 with 10 atoms in the primitive cell, and didn't keep that symmetry.", "The magnetic order is undecided, since the lowest states are too close to rank with confidence.", "Without a U, the gap in r²SCAN of a compound with moments on an open d shell can be several times too narrow."]}, "run_times": {"this_property": ["r²SCAN single point with electric field gradients (40 atoms, 72 k-points, spin-polarised): 6.4 min on 16 vCPUs (Intel Xeon).", "r²SCAN single point (40 atoms, 72 k-points, spin-polarised): 8.0 min on 16 vCPUs (Intel Xeon).", "Together these used 3.8 vCPU-hours."]}}